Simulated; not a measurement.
{"formula": "Pr5Ga3", "space_group": "P4/ncc", "property": "orbital make-up of the electronic states", "method": {"name": "r²SCAN, with Löwdin's projections of the states", "program": "our DFT code", "known_error": "In our tests on 61 crystals, our DFT code and VASP agreed within 0.05 eV on a centre and 1 point on a share nine times in ten, but another choice of orbitals often changes a share by 10 to 60% of itself, and typically moves a centre by 0.1 eV, or by 0.3 for an early metal's d and 0.7 for a metal's p."}, "notes": ["Our DFT code projects the states on free atoms' orbitals, made orthogonal by Löwdin's method, and our own script averages over energy, so counts and shares are approximate.", "A shell's centre is the mean energy of the middle 80% of its filled states, over all its element's atoms, and its marks are the means around their 10% and 90% points. Its count includes its share of the bonds, so a formally empty shell has one too.", "Energies are from the Fermi level, and states are counted down to −17 eV. A shell may have gaps between its marks, so its centre is a mean and needn't be a level. Weight in a distant band can pull a mark far out, and the centre too.", "Densities of states are of both spins, and are converged to about 5%, except beside narrow peaks and in dips. Those at the Fermi level are averaged over about 0.1 eV, so beside a steep edge they take in its tail.", "The rest of the states lies in shells that aren't named, such as most elements' outer s, or in no orbital, as between the atoms. Most metals' empty p shells aren't projected on, so their neighbours' counts and shares take in part of that weight.", "The d shell of Pr is wide enough to take in part of the neighbours' states, so its weight in the filled states and at the Fermi level can be too high.", "The remaining notes are on the crystal's structure and ground state.", "Pr is calculated as trivalent, with its 4f electrons held in the core, so their moment and levels are left out. Its PAW file is pslibrary's, regenerated with an added f projector that was set by agreement with VASP."], "caution": "The crystal's structure or ground state is in some doubt; see the notes after the results.", "values": {"filled_shells": {"Pr 5d": {"electrons_per_atom": 2.1, "centre_eV": -1.28, "lower_mark_eV": -4.5, "upper_mark_eV": -0.2}, "Ga 4s": {"electrons_per_atom": 1.2, "centre_eV": -5.9, "lower_mark_eV": -7.0, "upper_mark_eV": -4.2}, "Ga 4p": {"electrons_per_atom": 2.3, "centre_eV": -1.33, "lower_mark_eV": -3.1, "upper_mark_eV": -0.4}}, "states_at_the_fermi_level_per_eV_per_atom": 0.75, "mean_states_per_eV_per_atom_in_ranges_from_the_fermi_level": {"−1.5 to 0 eV": 1.02, "−0.3 to 0 eV": 0.78, "0 to 0.3 eV": 0.87, "0 to 1.5 eV": 0.98}, "shares_at_the_fermi_level_percent": {"Pr 5d": 73, "Ga 4p": 19, "Ga 4s": 1, "the rest": 7}, "states_at_the_fermi_level_per_eV_per_atom_of_its_element": {"Pr 5d": 0.88, "Ga 4s": 0.021, "Ga 4p": 0.39}}, "structure": {"origin_choice": 2, "cell": {"a": 7.963, "c": 14.64}, "sites": [["Pr", "4c", 0.25, 0.25, 0.2164], ["Pr", "16g", 0.0636, 0.5912, 0.1038], ["Ga", "4c", 0.25, 0.25, 0.0041], ["Ga", "8f", 0.1325, 0.8675, 0.25]], "relaxed_in": "r²SCAN", "starting_structure": "a measured one from the Crystallography Open Database"}, "ground_state": {"method": "r²SCAN", "program": "our DFT code", "energy_above_hull_meV_per_atom": 0, "magnetic_order_without_4f_moments": "ferromagnetic", "kind_of_order_is_decided_in_this_method": false}, "notes_on_the_results": {"notes": ["Within 1.5 eV of the Fermi level the density of states, per eV and atom and averaged over about 0.1 eV, is highest (1.41) at −0.75 eV. It stays above half of that from −1.53 to +1.33 eV, which reaches beyond those 1.5 eV. Within 1.5 eV of the Fermi level it is lowest (0.42) at the upper end of that range.", "The remaining notes are on the crystal's structure and ground state.", "Learned potentials relaxed some other structures of this formula and put them higher, and DFT didn't calculate them, so one may still be lower.", "The magnetic order is undecided, since the lowest states are too close to rank with confidence. DFT often gives a metal weak moments, outside its 4f shells, that the real one lacks, so this one's may not be real. In the real crystal, ordered 4f spins can induce such weak moments, and set their order."]}, "run_times": {"this_property": ["Our DFT code, r²SCAN single point with density of states, 2 runs (32 atoms, 75 k-points, 405-point k-mesh for the density of states, spin-polarised): 6.4 to 8.0 min each on 16 vCPUs (AMD EPYC)."]}}